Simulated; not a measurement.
{"formula": "K4P4O12·2H2O", "space_group": "P-1", "property": "electric field gradients and quadrupole couplings", "method": {"name": "r²SCAN", "program": "dft", "known_error": "In our tests on 74 crystals, 83 quadrupole couplings of various elements lay typically 10% from the measured ones, and within 25% four times in five, though small ones can be far off."}, "notes": ["The gradients are for atoms at rest. Vzz is the tensor's principal value of largest size. A coupling is the size of eQVzz/h, for the isotope's tabulated quadrupole moment Q (Stone, IAEA, INDC(NDS)-0833, 2021). A site's number counts its element's sites in the structure's order.", "Our tests had no ²H. Where water or a CH₃, NH₃ or NH₄ group turns, a measured coupling is an average, and can be far smaller.", "The remaining notes are on the crystal's structure and ground state.", "The gap in r²SCAN is typically 20 to 30% too narrow, by our tests."], "caution": "Some of these results are doubtful; see the notes after them.", "structure": {"cell": {"a": 8.131, "b": 8.205, "c": 11.18, "alpha": 82.37, "beta": 84.29, "gamma": 88.85}, "sites": [["K", "2i", 0.1137, 0.202, 0.0701], ["K", "2i", 0.2139, 0.3762, 0.4258], ["K", "2i", 0.253, 0.7939, 0.552], ["K", "2i", 0.3195, 0.7184, 0.0476], ["H", "2i", 0.236, 0.0133, 0.3196], ["H", "2i", 0.4036, 0.0544, 0.3579], ["H", "2i", 0.4313, 0.3818, 0.1663], ["H", "2i", 0.48, 0.2011, 0.1826], ["P", "2i", 0.0209, 0.7859, 0.2825], ["P", "2i", 0.1254, 0.504, 0.7965], ["P", "2i", 0.2827, 0.0441, 0.7857], ["P", "2i", 0.4419, 0.3605, 0.6979], ["O", "2i", 0.0236, 0.3311, 0.8153], ["O", "2i", 0.0242, 0.6385, 0.7373], ["O", "2i", 0.0509, 0.6879, 0.3999], ["O", "2i", 0.1477, 0.902, 0.2165], ["O", "2i", 0.1517, 0.1158, 0.6923], ["O", "2i", 0.1875, 0.5155, 0.9152], ["O", "2i", 0.1989, 0.9845, 0.9072], ["O", "2i", 0.2727, 0.4696, 0.6934], ["O", "2i", 0.2856, 0.0613, 0.383], ["O", "2i", 0.3847, 0.2069, 0.7998], ["O", "2i", 0.3926, 0.9294, 0.7212], ["O", "2i", 0.4226, 0.2816, 0.1289], ["O", "2i", 0.4313, 0.5505, 0.249], ["O", "2i", 0.4776, 0.3088, 0.576]], "relaxed_in": "r²SCAN", "starting_structure": "a measured one from the Crystallography Open Database"}, "values": {"sites": {"K1": {"Vzz_1e21_V_per_m2": -1.23, "asymmetry": 0.82, "Vzz_axis": "at 28° to its shortest bond (to O)", "isotope": "39K", "quadrupole_coupling_size_MHz": 1.79, "highest_NQR_line_MHz": 0.988}, "K2": {"Vzz_1e21_V_per_m2": 1.02, "asymmetry": 0.84, "Vzz_axis": "at 49° to its shortest bond (to O)", "isotope": "39K", "quadrupole_coupling_size_MHz": 1.48, "highest_NQR_line_MHz": 0.825}, "K3": {"Vzz_1e21_V_per_m2": 1.86, "asymmetry": 0.53, "Vzz_axis": "at 89° to its shortest bond (to O)", "isotope": "39K", "quadrupole_coupling_size_MHz": 2.72, "highest_NQR_line_MHz": 1.42}, "K4": {"Vzz_1e21_V_per_m2": 1.95, "asymmetry": 0.84, "Vzz_axis": "at 44° to its shortest bond (to O)", "isotope": "39K", "quadrupole_coupling_size_MHz": 2.84, "highest_NQR_line_MHz": 1.58}, "H1": {"Vzz_1e21_V_per_m2": 3.48, "asymmetry": 0.12, "isotope": "2H", "quadrupole_coupling_size_MHz": 0.241, "highest_NQR_line_MHz": 0.188}, "H2": {"Vzz_1e21_V_per_m2": 3.65, "asymmetry": 0.12, "isotope": "2H", "quadrupole_coupling_size_MHz": 0.252, "highest_NQR_line_MHz": 0.196}, "H3": {"Vzz_1e21_V_per_m2": 3.52, "asymmetry": 0.13, "isotope": "2H", "quadrupole_coupling_size_MHz": 0.243, "highest_NQR_line_MHz": 0.191}, "H4": {"Vzz_1e21_V_per_m2": 3.59, "asymmetry": 0.12, "isotope": "2H", "quadrupole_coupling_size_MHz": 0.248, "highest_NQR_line_MHz": 0.194}, "P1": {"Vzz_1e21_V_per_m2": -8.33, "asymmetry": 0.62}, "P2": {"Vzz_1e21_V_per_m2": -8.94, "asymmetry": 0.58}, "P3": {"Vzz_1e21_V_per_m2": -7.84, "asymmetry": 0.66}, "P4": {"Vzz_1e21_V_per_m2": -8.58, "asymmetry": 0.6}, "O1": {"Vzz_1e21_V_per_m2": 12.7, "asymmetry": 0.44, "isotope": "17O", "quadrupole_coupling_size_MHz": 7.84, "highest_NQR_line_MHz": 2.27}, "O2": {"Vzz_1e21_V_per_m2": 7.74, "asymmetry": 0.15, "isotope": "17O", "quadrupole_coupling_size_MHz": 4.79, "highest_NQR_line_MHz": 1.43}, "O3": {"Vzz_1e21_V_per_m2": 7.8, "asymmetry": 0.16, "isotope": "17O", "quadrupole_coupling_size_MHz": 4.83, "highest_NQR_line_MHz": 1.44}, "O4": {"Vzz_1e21_V_per_m2": 7.84, "asymmetry": 0.21, "isotope": "17O", "quadrupole_coupling_size_MHz": 4.85, "highest_NQR_line_MHz": 1.44}, "O5": {"Vzz_1e21_V_per_m2": 12.8, "asymmetry": 0.44, "isotope": "17O", "quadrupole_coupling_size_MHz": 7.94, "highest_NQR_line_MHz": 2.3}, "O6": {"Vzz_1e21_V_per_m2": 7.62, "asymmetry": 0.11, "isotope": "17O", "quadrupole_coupling_size_MHz": 4.72, "highest_NQR_line_MHz": 1.41}, "O7": {"Vzz_1e21_V_per_m2": 7.64, "asymmetry": 0.17, "isotope": "17O", "quadrupole_coupling_size_MHz": 4.73, "highest_NQR_line_MHz": 1.41}, "O8": {"Vzz_1e21_V_per_m2": 13.0, "asymmetry": 0.4, "isotope": "17O", "quadrupole_coupling_size_MHz": 8.02, "highest_NQR_line_MHz": 2.34}, "O9": {"Vzz_1e21_V_per_m2": -13.6, "asymmetry": 0.81, "isotope": "17O", "quadrupole_coupling_size_MHz": 8.44, "highest_NQR_line_MHz": 2.3}, "O10": {"Vzz_1e21_V_per_m2": 12.8, "asymmetry": 0.46, "isotope": "17O", "quadrupole_coupling_size_MHz": 7.93, "highest_NQR_line_MHz": 2.29}, "O11": {"Vzz_1e21_V_per_m2": 8.12, "asymmetry": 0.15, "isotope": "17O", "quadrupole_coupling_size_MHz": 5.03, "highest_NQR_line_MHz": 1.5}, "O12": {"Vzz_1e21_V_per_m2": -13.7, "asymmetry": 0.79, "isotope": "17O", "quadrupole_coupling_size_MHz": 8.45, "highest_NQR_line_MHz": 2.31}, "O13": {"Vzz_1e21_V_per_m2": 8.19, "asymmetry": 0.12, "isotope": "17O", "quadrupole_coupling_size_MHz": 5.07, "highest_NQR_line_MHz": 1.52}, "O14": {"Vzz_1e21_V_per_m2": 7.73, "asymmetry": 0.11, "isotope": "17O", "quadrupole_coupling_size_MHz": 4.79, "highest_NQR_line_MHz": 1.43}}}, "ground_state": {"method": "r²SCAN", "program": "dft", "energy_above_hull_meV_per_atom": 30, "magnetic_order": "none"}, "notes_on_the_results": {"notes": ["Where the asymmetry is near 1, Vzz's sign and axis say little."]}, "run_times": {"this_property": ["r²SCAN single point with electric field gradients (52 atoms, 60 k-points): 30 s on 16 vCPUs (AMD EPYC)."]}}